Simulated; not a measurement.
{"formula": "C22H30O6S2", "space_group": "P-1", "property": "Bader charges", "method": {"name": "r²SCAN+rVV10, with Bader's analysis of the density", "program": "our DFT code", "known_error": "In our tests on over 100 crystals, our DFT code's and VASP's mean charges of an element differed by 0.01 e in the median, and by about 0.3 e at most, in perchlorates, where our DFT code's match a calculation with all the electrons."}, "notes": ["Sites are numbered by element in the order of the structure's list, and are given only where an element's atoms differ by 0.05 e or more.", "A Bader charge is not an oxidation state: in a salt it's usually smaller, and in an alloy it also counts how the atoms share the space.", "Our own script averages the atoms' charges, and gives any maximum of the density on a bond between two like atoms of a non-metal or metalloid to those atoms."], "caution": "The crystal's structure or ground state is in some doubt; see the notes after the results.", "values": {"mean_charges_e": {"C": 0.07, "H": 0.03, "O": -1.29, "S": 2.66}, "charges_of_unlike_sites_e": {"C1": 0.04, "C2": -0.19, "C3": 0.03, "C4": 0.04, "C5": -0.24, "C6": 0.65, "C7": -0.02, "C8": 0.01, "C9": 0.03, "C10": 0.04, "C11": 0.42, "H1": 0.0, "H2": -0.01, "H3": -0.02, "H4": -0.01, "H5": 0.0, "H6": 0.02, "H7": 0.19, "H8": 0.03, "H9": 0.02, "H10": 0.04, "H11": 0.0, "H12": 0.12, "H13": 0.0, "H14": -0.02, "H15": 0.06, "O1": -1.36, "O2": -1.35, "O3": -1.16}, "mean_basin_volumes_Å3": {"C": 9.2, "H": 6.6, "O": 16.4, "S": 6.7}}, "structure": {"cell": {"a": 5.565, "b": 10.116, "c": 10.813, "alpha": 62.08, "beta": 85.21, "gamma": 77.13}, "sites": [["C", "2i", 0.0014, 0.188, 0.4754], ["C", "2i", 0.0676, 0.3624, 0.9942], ["C", "2i", 0.0619, 0.6945, 0.4702], ["C", "2i", 0.1386, 0.6093, 0.9315], ["C", "2i", 0.1546, 0.8629, 0.8707], ["C", "2i", 0.2129, 0.4712, 0.9235], ["C", "2i", 0.226, 0.2053, 0.383], ["C", "2i", 0.2627, 0.7372, 0.8598], ["C", "2i", 0.2731, 0.7227, 0.3684], ["C", "2i", 0.3455, 0.6042, 0.3153], ["C", "2i", 0.4683, 0.3494, 0.7985], ["H", "2i", 0.0325, 0.073, 0.5646], ["H", "2i", 0.101, 0.3023, 0.5827], ["H", "2i", 0.1072, 0.579, 0.5587], ["H", "2i", 0.1588, 0.8031, 0.5828], ["H", "2i", 0.2013, 0.3206, 0.2947], ["H", "2i", 0.1823, 0.5941, 0.2733], ["H", "2i", 0.2123, 0.9699, 0.8343], ["H", "2i", 0.2211, 0.8361, 0.2791], ["H", "2i", 0.2609, 0.1236, 0.3408], ["H", "2i", 0.2974, 0.3447, 0.759], ["H", "2i", 0.3912, 0.1867, 0.4421], ["H", "2i", 0.4306, 0.7277, 0.8039], ["H", "2i", 0.4221, 0.4913, 0.4006], ["H", "2i", 0.4341, 0.7261, 0.4182], ["H", "2i", 0.4582, 0.7625, 0.1142], ["O", "2i", 0.0664, 0.1582, 0.8996], ["O", "2i", 0.3321, 0.0774, 0.1053], ["O", "2i", 0.4135, 0.4631, 0.8476], ["S", "2i", 0.1068, 0.1675, 0.0253]], "relaxed_in": "r²SCAN+rVV10", "starting_structure": "a measured one from the Crystallography Open Database"}, "ground_state": {"method": "r²SCAN+rVV10", "program": "our DFT code", "energy_above_hull_meV_per_atom": 197, "magnetic_order": "none"}, "notes_on_the_results": {"notes": ["The basins leave out 2% of the cell, where the density is under 0.001 electrons per bohr³.", "The remaining notes are on the crystal's structure and ground state.", "Its volume ends 7% smaller than in the measured structure from which it began. The calculation leaves out thermal and zero-point expansion.", "In our tests on crystals of molecules, so narrow a gap in r²SCAN+rVV10 was typically 25 to 40% narrower than HSE06's, which may itself be too narrow."]}, "run_times": {"this_property": ["Our DFT code, r²SCAN+rVV10 single point with Bader charges (60 atoms, 96 k-points): 38 s on 16 vCPUs (AMD EPYC)."]}}